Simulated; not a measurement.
{"formula": "KZnP", "space_group": "P6_3/mmc", "property": "barrier to an ion's migration", "of": {"ion": "P", "charge": -3, "mechanism": "vacancy", "path": "the easiest that leads in all three directions"}, "method": {"name": "r²SCAN in a supercell, on paths from nudged elastic bands in the learned potential PET-MAD", "program": "The DFT code, with UPET 0.3.1 and ASE 3.30 for the paths", "known_error": ""}, "notes": ["The barrier is the least energy, above the lowest form of one isolated vacancy, at which the hops that were found join into one network in three directions. The energy to make the vacancy, its binding to other defects, and zero-point motion are left out.", "The potential's own figures come from structures that the learned potential PET-MAD relaxed and DFT didn't. The potential was trained on r²SCAN, and has no notion of charge.", "The search follows a limited number of forms and hops, and can miss a lower path.", "Fixed settings of the search for hops, unless a run says otherwise: BFGS relaxes the defect's forms to 0.015 eV/Å or for 150 steps, whichever comes first. Each hop is first relaxed halfway along, in up to 5 of the roomiest ways past the atoms in between. Only hops that may bear on a barrier, and a few more, get a band, by one of those ways. Another way gets one only if its middle lies below that band's top, so a lower way can be missed. A band starts with 5 to 9 images between its ends, and has springs of 1 eV/Å² and the improved tangent. FIRE moves it to 0.3 eV/Å or for 25 steps, and then, with its top image climbing and looser limits for the others, to 0.04 eV/Å or for 80 steps. A band that passes a resting place is split there. A top image that hasn't settled is then moved on its own, by BFGS. A hop is given up if its ends relax to other places, if over 0.12 eV/Å is left on its top image, or if an atom jumps over 2.2 Å between images. In a larger cell BFGS relaxes each form and saddle to 0.01 eV/Å or for 110 steps, with a saddle kept from moving along its unstable mode, or along its band if none is found. It counts as lost there if its fastest atom's distance to one of its 4 nearest neighbours changes by over 0.3 Å. Any band still running 120 minutes into the search is stopped, and so is any relaxation at 180 minutes.", "Fixed settings of the denser bands in PET-MAD: up to 12 hops that still have no saddle, and may decide the easiest path or the barrier that was asked for, get such bands from two starts, and keep the lower. Those have 7 to 35 images between their ends, whatever number the run has set, and springs of 5 eV/Å². FIRE moves them whole for up to 250 steps, and only then do their top images climb, by BFGS. They are given up 220 minutes into the search, and in this potential the search's other two limits on time are 180 minutes longer than usual.", "Fixed settings of DFT's correction of a hop: it takes up to 10 quasi-Newton steps, which start from the potential's force constants and move no atom over 0.2 Å. They end once the next is predicted to change the energy by under 0.02 eV, or 0.06 after the last that is allowed, and that change is added. A saddle whose first forces reach 0.15 eV/Å (rms) is also tested by a step off it, if any step is left.", "The remaining notes are on the crystal's structure and ground state.", "The gap in r²SCAN is typically 20 to 30% too narrow, by our tests."], "caution": "Some of these results are doubtful; see the notes after them.", "structure": {"cell": {"a": 4.061, "c": 10.148}, "sites": [["K", "2a", 0, 0, 0], ["Zn", "2c", "1/3", "2/3", 0.25], ["P", "2d", "1/3", "2/3", 0.75]], "relaxed_in": "r²SCAN", "starting_structure": "a measured one from the Crystallography Open Database"}, "values": {"barrier_in_all_three_directions_eV": 3.15, "hops_calculated_in_DFT": [{"between": "two P sites", "length_Å": 5.59, "saddle_above_the_lowest_form_eV": 3.15}], "neighbours_of_the_moving_ion": {"at_the_limiting_saddle": "2 Zn at 2.29 Å and 2 K at 2.83 Å", "nearest_other_atom_there": "K at 3.41 Å", "nearest_Zn_there_had_they_not_moved": "2.79 Å", "nearest_Zn_when_it_is_on_its_lattice_site": "3 at 2.34 Å"}, "by_the_learned_potential_alone": {"barrier_in_all_three_directions_without_size_correction_eV": 4.25, "energies_along_the_limiting_hop_without_size_correction_eV": [0.0, 0.36, 1.21, 2.44, 3.68, 4.25, 3.45, 2.15, 1.05, 0.32, 0.01], "limiting_hop_bows_by_Å": 0.4}}, "ground_state": {"method": "r²SCAN", "program": "dft", "energy_above_hull_meV_per_atom": 0, "magnetic_order": "none"}, "notes_on_the_results": {"notes": ["The supercell has 54 atoms and repeats every 12.2 Å, with the crystal's lattice held. The vacancy is made by removing P³⁻, against a uniform background charge, so no polaron goes with it. A real vacancy may take a lower charge than that.", "The barrier isn't corrected for the strain between the defect and its periodic copies, which is often worth 0.1 eV. The potential's correction, from a cell of 324 atoms (21.2 Å), wasn't applied, since the potential misses r²SCAN's energy for a form or saddle here by over 0.2 eV. With the larger cell's energies, the potential's own barrier would go from 4.25 to 3.85 eV. No elastic band was run there, and its forms and saddles were only relaxed again, so one of them may have turned into another. By a sum over point charges, the charge's interaction with its copies makes the barrier too high by about 3.1 eV divided by the static permittivity, which wasn't calculated.", "On the potential's vacancy and saddle, r²SCAN found forces of 0.35 eV/Å (rms). Relaxing them in r²SCAN moved atoms by up to 0.85 Å. That took 5 steps for the vacancy and 5 steps for the saddle.", "Of 2 candidate hops, the potential has a finished band for each. With no correction for the cell's size, it has the limiting hop's top at 4.25 eV. The lowest hop that this calculation left to the potential is one of 4.06 Å along a, with its top at 2.38 eV.", "The easiest path, which crosses the crystal in the ab plane, takes 1.83 eV, by a calculation that rests partly on structures which only the potential relaxed.", "The potential's own barrier is rough, as any over 3 eV is, since a potential learns few cells that are so squeezed.", "In the supercell the potential has 2.38 eV for the saddle that limits its own easiest path, and on the same structures, with no atom moved, a second potential, PET-OMat, has 2.08 eV."]}, "run_times": {"this_property": ["The learned potential PET-MAD, relaxations and nudged elastic bands for a vacancy's hops, then single points of the smaller cell in PET-OMat (53 atoms, at least 2 paths, minima and saddles relaxed again with 323 atoms): 1.7 min on 16 vCPUs (AMD EPYC).", "The learned potential PET-MAD, finite-difference Hessian to precondition DFT's steps, 2 runs (53 atoms): 35 to 46 s each on 4 vCPUs (AMD EPYC).", "r²SCAN single point, 13 runs (53 atoms, 1 k-point, charged cell): 22 to 41 s each on 4 vCPUs (Intel Xeon), summing to 6.7 min.", "Together these used 59 vCPU-minutes."]}}